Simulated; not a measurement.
{"material": "amorphous Hf₀.₅Zr₀.₅O₁.₇₁N₀.₁₉ on 4H-SiC", "family": "amorphous insulators on GaN and silicon carbide", "design": {"channel": "4H-SiC", "host": "Zr", "guest": "Hf", "share": 0.5, "nitrogen": 0.1}, "what": "one cell of amorphous Hf₀.₅Zr₀.₅O₁.₇₁N₀.₁₉", "formula": "Hf17Zr17N6O59", "method": "Quenched from the melt with the learned potential PET-MAD, which also gave the vibrations, and relaxed with its cell in r²SCAN (our DFT code). The gap with vibrations is from one snapshot, so its difference from the gap at rest is noisy. A gap is at Γ. It passes over one filled level for every 20 anions, and up to as many empty ones that are spread over fewer than ten atoms. The optical permittivity is from r²SCAN in VASP.", "check_against_measurements": {"summary": "Barriers for holes were compared with 18 photoemission values from three groups, mostly of simple oxides on GaN. A change of insulator within one group's values was 0.63 eV off, against 1.03 eV for predicting no change, but among the metal oxides alone it was hardly better than predicting no change. Barriers for electrons failed the same check (1.6 eV off, no better than no change), and oxynitrides, the interface's own dipole and the other properties are unchecked.", "properties": {"barrier for holes": {"bar": "missed, with an error in a change of 0.63 eV, where 0.5 was allowed and predicting no change gives 1.03", "least_change_taken_as_resolved": "0.65 eV"}}, "failed": {"barrier for electrons": "an error in a change of 1.63 eV, against a bar of 0.50 and 1.60 for predicting no change"}}, "known_limit": "Against 12 measured cases on GaN and SiC, ten of this method's conduction edges were within about 0.8 eV, as often high as low. MgO's was about 3 eV too low, and that of an oxide of Al and Ti 1.5 eV too high. So a change in the barrier for electrons between insulators was no better than predicting none.", "caveats": ["By our own rule, a cell is partly crystallised if its cations' strongest Bragg peak is over half a perfect crystal's. Glassy ones have 0.15 to 0.4 of it, and some lie between.", "The hybrid's gaps of these glasses can miss those of real films by about 2 eV either way. Silica's is 9.9 eV against a measured 8.9 (Afanas'ev and Stesmans, 2000), and MgO's barriers on GaN are 2.3 eV for holes and 0.1 for electrons, against a measured 1.2 and 2.8 (Supardan and colleagues, 2019)."], "quench_ps": 13.8, "partly_crystallised": false, "density_g_cm3": 7.075, "optical_permittivity_zz": 4.553, "gap_ev": {"r2scan": 3.655, "hse06": 4.617, "dielectric_dependent_pbe0": 5.11, "dielectric_dependent_pbe0_with_vibrations": 4.975}, "cations": {"Hf": {"anions_around": 6.235, "median_bond_angstrom": 2.09}, "Zr": {"anions_around": 6.235, "median_bond_angstrom": 2.127}}, "largest_force_left_ev_angstrom": 0.042, "structure_from_learned_potential": {"lattice_angstrom": [[10.994, 0.0, 0.0], [0.0, 10.994, 0.0], [0.0, 0.0, 10.994]], "sites_fractional": [["O", 0.5686, 0.2001, 0.7549], ["O", 0.2369, 0.6631, 0.2636], ["O", 0.0065, 0.1975, 0.5533], ["Hf", 0.7747, 0.3322, 0.8865], ["Hf", 0.5991, 0.8263, 0.198], ["O", 0.3221, 0.0844, 0.629], ["Zr", 0.1344, 0.0497, 0.6008], ["Hf", 0.5737, 0.086, 0.9164], ["O", 0.5351, 0.669, 0.2823], ["O", 0.1924, 0.2611, 0.7441], ["Zr", 0.374, 0.5089, 0.9226], ["N", 0.7141, 0.2889, 0.5459], ["O", 0.2803, 0.354, 0.034], ["Hf", 0.8344, 0.1184, 0.1446], ["O", 0.6544, 0.4465, 0.8176], ["O", 0.1851, 0.0077, 0.1364], ["O", 0.5469, 0.3161, 0.3078], ["Zr", 0.2681, 0.8156, 0.1235], ["O", 0.9308, 0.9953, 0.0274], ["O", 0.5431, 0.9125, 0.8954], ["Hf", 0.3497, 0.3037, 0.3856], ["Zr", 0.0683, 0.5218, 0.4452], ["O", 0.5006, 0.0894, 0.0884], ["O", 0.9574, 0.6726, 0.5096], ["O", 0.7267, 0.1875, 0.9963], ["O", 0.1348, 0.1677, 0.9733], ["N", 0.1944, 0.5042, 0.8429], ["O", 0.975, 0.8416, 0.2624], ["Hf", 0.101, 0.9874, 0.9436], ["O", 0.4203, 0.3421, 0.5552], ["Zr", 0.5444, 0.4955, 0.2321], ["O", 0.7032, 0.7309, 0.071], ["Hf", 0.8942, 0.4829, 0.1501], ["O", 0.7171, 0.1623, 0.2855], ["Hf", 0.6477, 0.6066, 0.9409], ["Zr", 0.6146, 0.6831, 0.4629], ["Zr", 0.6932, 0.1344, 0.6456], ["Zr", 0.3681, 0.2443, 0.7202], ["O", 0.4521, 0.8691, 0.6878], ["Hf", 0.8481, 0.6534, 0.6764], ["O", 0.7366, 0.4832, 0.2468], ["O", 0.0366, 0.4697, 0.6223], ["Zr", 0.1152, 0.9767, 0.3154], ["Zr", 0.5801, 0.4442, 0.6354], ["Hf", 0.4302, 0.9703, 0.5179], ["Zr", 0.0295, 0.2435, 0.3673], ["O", 0.4283, 0.4138, 0.7757], ["O", 0.736, 0.7144, 0.8136], ["O", 0.4382, 0.1337, 0.4289], ["O", 0.3985, 0.1603, 0.8935], ["O", 0.353, 0.2005, 0.2284], ["O", 0.6157, 0.4973, 0.4424], ["N", 0.216, 0.606, 0.5218], ["O", 0.7155, 0.0063, 0.7872], ["O", 0.902, 0.3003, 0.1966], ["O", 0.7805, 0.469, 0.0058], ["Zr", 0.8817, 0.8193, 0.438], ["Hf", 0.2895, 0.7416, 0.4251], ["O", 0.4413, 0.8149, 0.1052], ["O", 0.0631, 0.4622, 0.0495], ["Zr", 0.2018, 0.4948, 0.1924], ["O", 0.2813, 0.9282, 0.9524], ["N", 0.1651, 0.3717, 0.3529], ["O", 0.526, 0.4937, 0.0528], ["O", 0.4576, 0.7817, 0.4715], ["O", 0.978, 0.0951, 0.2626], ["O", 0.947, 0.3774, 0.8343], ["O", 0.2264, 0.744, 0.7893], ["O", 0.9248, 0.6502, 0.0561], ["O", 0.0237, 0.5514, 0.2654], ["O", 0.0798, 0.8114, 0.0192], ["O", 0.7435, 0.9531, 0.1557], ["O", 0.9143, 0.3808, 0.4325], ["O", 0.7371, 0.7717, 0.3325], ["O", 0.0063, 0.9501, 0.4832], ["O", 0.9976, 0.664, 0.7856], ["O", 0.5651, 0.62, 0.632], ["Hf", 0.0808, 0.6343, 0.9548], ["Zr", 0.307, 0.159, 0.0587], ["O", 0.2719, 0.8797, 0.2963], ["O", 0.7881, 0.4933, 0.637], ["O", 0.8276, 0.2164, 0.7457], ["N", 0.7532, 0.7853, 0.5784], ["Hf", 0.3842, 0.8145, 0.8461], ["O", 0.175, 0.1245, 0.4071], ["Hf", 0.9023, 0.3398, 0.6264], ["Hf", 0.5313, 0.1232, 0.2673], ["Zr", 0.8846, 0.8258, 0.1037], ["Hf", 0.1556, 0.6063, 0.6969], ["N", 0.4773, 0.6578, 0.8818], ["O", 0.2403, 0.8981, 0.5181], ["O", 0.6078, 0.9883, 0.5721], ["O", 0.2498, 0.6291, 0.042], ["Hf", 0.6371, 0.8572, 0.7237], ["O", 0.083, 0.9992, 0.7638], ["O", 0.3685, 0.4563, 0.2746], ["Zr", 0.7296, 0.337, 0.3709], ["Zr", 0.1183, 0.3412, 0.8942], ["O", 0.5344, 0.9507, 0.3205]]}, "structure_after_r2scan": {"lattice_angstrom": [[10.854, -0.036, -0.294], [-0.036, 10.971, -0.033], [-0.294, -0.033, 11.072]], "sites_fractional": [["O", 0.6019, 0.2203, 0.7753], ["O", 0.2263, 0.6745, 0.2688], ["O", 0.0065, 0.2057, 0.5503], ["Hf", 0.7676, 0.3256, 0.8731], ["Hf", 0.5997, 0.82, 0.187], ["O", 0.3167, 0.0916, 0.6296], ["Zr", 0.1237, 0.0631, 0.6089], ["Hf", 0.5896, 0.0836, 0.9165], ["O", 0.5238, 0.6704, 0.2773], ["O", 0.1839, 0.2544, 0.741], ["Zr", 0.3732, 0.512, 0.9218], ["N", 0.7093, 0.2916, 0.5502], ["O", 0.301, 0.3319, 0.9888], ["Hf", 0.8357, 0.112, 0.1472], ["O", 0.6599, 0.4577, 0.8047], ["O", 0.1621, 0.9867, 0.1438], ["O", 0.5379, 0.3105, 0.3098], ["Zr", 0.2598, 0.8183, 0.1317], ["O", 0.9258, 0.9887, 0.0271], ["O", 0.566, 0.9057, 0.9103], ["Hf", 0.3404, 0.287, 0.3795], ["Zr", 0.0636, 0.5258, 0.4515], ["O", 0.512, 0.0955, 0.0816], ["O", 0.9605, 0.6824, 0.5179], ["O", 0.7401, 0.1858, 0.9946], ["O", 0.1308, 0.1613, 0.9747], ["N", 0.1886, 0.5028, 0.8428], ["O", 0.9816, 0.8365, 0.2713], ["Hf", 0.0906, 0.9833, 0.9442], ["O", 0.4161, 0.3312, 0.5516], ["Zr", 0.5349, 0.4931, 0.2308], ["O", 0.7108, 0.7233, 0.0728], ["Hf", 0.8872, 0.4743, 0.1501], ["O", 0.7182, 0.1657, 0.2819], ["Hf", 0.6546, 0.6026, 0.9363], ["Zr", 0.6117, 0.6887, 0.4578], ["Zr", 0.6972, 0.1361, 0.6505], ["Zr", 0.364, 0.2527, 0.7245], ["O", 0.4447, 0.8772, 0.7077], ["Hf", 0.8474, 0.6594, 0.6756], ["O", 0.7305, 0.4735, 0.2422], ["O", 0.0387, 0.4769, 0.626], ["Zr", 0.1239, 0.9782, 0.3233], ["Zr", 0.5767, 0.4492, 0.6269], ["Hf", 0.4186, 0.9764, 0.5322], ["Zr", 0.0261, 0.2476, 0.3652], ["O", 0.4261, 0.4222, 0.7678], ["O", 0.74, 0.7141, 0.813], ["O", 0.4365, 0.1205, 0.4221], ["O", 0.4132, 0.1437, 0.8732], ["O", 0.3462, 0.1884, 0.2141], ["O", 0.6077, 0.4996, 0.4348], ["N", 0.2175, 0.6124, 0.5279], ["O", 0.7179, 0.0049, 0.7887], ["O", 0.9113, 0.297, 0.1974], ["O", 0.7756, 0.4527, 0.003], ["Zr", 0.8804, 0.826, 0.441], ["Hf", 0.2873, 0.747, 0.4304], ["O", 0.4332, 0.8128, 0.0864], ["O", 0.0689, 0.4512, 0.0552], ["Zr", 0.1893, 0.505, 0.2041], ["O", 0.2802, 0.9518, 0.9638], ["N", 0.1617, 0.3795, 0.3595], ["O", 0.5284, 0.493, 0.0514], ["O", 0.4583, 0.7933, 0.4783], ["O", 0.9793, 0.0907, 0.2675], ["O", 0.9416, 0.3852, 0.8312], ["O", 0.2341, 0.7431, 0.8152], ["O", 0.9271, 0.64, 0.0529], ["O", 0.0137, 0.5542, 0.2705], ["O", 0.0806, 0.8047, 0.0175], ["O", 0.7507, 0.9448, 0.1576], ["O", 0.9097, 0.3834, 0.4334], ["O", 0.7362, 0.764, 0.3323], ["O", 0.0, 0.9654, 0.4857], ["O", 0.0017, 0.6724, 0.7852], ["O", 0.5639, 0.626, 0.6244], ["Hf", 0.0799, 0.6271, 0.9547], ["Zr", 0.3195, 0.1498, 0.037], ["O", 0.2908, 0.8882, 0.3], ["O", 0.7881, 0.5004, 0.6253], ["O", 0.8467, 0.2088, 0.74], ["N", 0.7511, 0.7934, 0.5778], ["Hf", 0.3949, 0.8226, 0.875], ["O", 0.1833, 0.1392, 0.4066], ["Hf", 0.9036, 0.3451, 0.627], ["Hf", 0.5303, 0.1183, 0.2641], ["Zr", 0.8909, 0.8189, 0.1076], ["Hf", 0.1594, 0.6173, 0.7021], ["N", 0.4828, 0.6576, 0.8817], ["O", 0.2275, 0.9023, 0.5102], ["O", 0.5987, 0.9914, 0.5814], ["O", 0.2505, 0.6211, 0.0516], ["Hf", 0.6336, 0.8542, 0.7262], ["O", 0.0769, 0.9972, 0.7629], ["O", 0.3584, 0.4454, 0.2627], ["Zr", 0.7215, 0.3367, 0.3751], ["Zr", 0.118, 0.3363, 0.8936], ["O", 0.5514, 0.9465, 0.3015]]}, "run_times": ["r²SCAN and HSE06 on the channel's crystal in our DFT code (8 atoms): 8 s on 16 vCPUs (Intel Xeon).", "melt, quench and vibrations of the glass with PET-MAD, 6 runs (99 atoms): 913 to 2,389 s each on 4 vCPUs (AMD EPYC, Intel Xeon).", "r²SCAN relaxation of the glass in our DFT code, 6 runs (99 atoms): 178 to 610 s each on 16 vCPUs (Intel Xeon).", "levels of the glass in our DFT code, once with HSE06 and twice with dielectric-dependent PBE0, 6 runs (99 atoms): 324 to 1,142 s each on 16 vCPUs (AMD EPYC, Intel Xeon).", "melt and quench of the insulator on the channel with PET-MAD, 10 runs (272 atoms): 1,339 to 4,068 s each on 16 vCPUs (AMD EPYC).", "r²SCAN relaxation of the stack in our DFT code, 10 runs (368 atoms): 256 to 518 s each on 16 vCPUs (Intel Xeon)."]}